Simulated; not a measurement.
{"formula": "Cs2PuBr6", "space_group": "Fm-3m", "property": "refractive index and optical absorption", "method": {"name": "r²SCAN+rVV10 by independent particles, moved to HSE06's gap, without excitons, local fields, phonons or spin–orbit coupling", "program": "dft", "known_error": "We have no test on magnets, and in our tests on 54 other crystals with direct gaps over 1.2 eV, it missed the refractive index measured below the gap by 3% on average."}, "notes": ["Spin–orbit coupling, which is left out, splits a partly filled f shell, and may change the gap and this spectrum markedly.", "The onsets share the error of HSE06's gap. We have no test on such magnets, and in our tests on four magnetic dioxides of actinides HSE06 missed the measured gap by 0.3 eV on average.", "The remaining notes are on the crystal's structure and ground state.", "A partly filled 5f shell has several states in r²SCAN, and a calculation can end in one that is up to 0.1 eV per atom above the lowest, with another gap and another ranking of the magnetic orders.", "r²SCAN puts the filled 5f levels of plutonium too high and the empty ones too low, so the real gap may be much wider than r²SCAN's, as it was by 1.5 to 2 eV in our tests of three dioxides.", "r²SCAN+rVV10 can choose the wrong magnetic order, or give one to a crystal that really has none."], "caution": "Some of these results are doubtful; see the notes after them.", "values": {"refractive_index_at_long_wavelengths": 1.86, "electronic_permittivity": 3.45, "refractive_index_at_589_nm": 1.93, "abbe_number": null, "onset_of_direct_absorption_at_1_per_μm_eV": 2.68, "onset_above_band_gap_eV": 0.33, "onset_of_direct_absorption_at_10_per_μm_eV": 3.56, "direct_absorption_at_589_nm_per_μm": 0, "efficiency_of_an_ideal_solar_cell_0.5_μm_thick_by_direct_absorption_percent": 7.8}, "structure": {"cell": {"a": 10.944}, "sites": [["Cs", "8c", 0.25, 0.25, 0.25], ["Pu", "4a", 0, 0, 0], ["Br", "24e", 0.2509, 0, 0]], "relaxed_in": "r²SCAN+rVV10", "starting_structure": "a calculated one from the Alexandria database"}, "ground_state": {"method": "r²SCAN+rVV10", "program": "dft", "energy_above_hull_meV_per_atom": 14, "magnetic_order": "antiferromagnetic"}, "notes_on_the_results": {"notes": ["Every transition is moved up by 1.61 eV, which makes the least direct gap 2.39 eV, as in HSE06. The band gap in HSE06 is 2.36 eV, and without phonons nothing is absorbed between the two.", "The transition across r²SCAN+rVV10's least direct gap is forbidden or nearly so: its Kane energy 2|p|²/m is under 0.01 eV. No transition at that point up to 3.0 eV higher has a mean Kane energy of 1 eV.", "Some polarisation reaches 1 per μm at 2.63 eV, and at 3.10 eV all of them do, a spread of 0.46 eV. In between, the strongest absorption falls back to 0.67 per μm, at 2.81 eV.", "Up to 9 eV, the mean ε₂, smoothed by 0.1 eV, has peaks of 0.91 at 3.6 eV, 1.6 at 5.2 eV, 1.8 at 6.2 eV and 2.3 at 7.8 eV.", "The mean index rises by 0.0922 from 656 to 486 nm, for an Abbe number of 10.1, which doesn't count, since the crystal absorbs at or near those wavelengths.", "Sunlight (AM1.5G) offers 8.1 mA/cm² above the band gap of 2.36 eV, of which a film 500 nm thick on a mirror, with no reflection at its front, absorbs 4.2. With only the radiative loss of a perfect absorber with that gap, a film's efficiency would be 7.8%. That is as uncertain as the absorption near the edge.", "The shift exceeds the gap that it corrects, so the strength of the absorption near the edge is uncertain. Where that absorption is strong, the index is uncertain too, even at long wavelengths. In a magnet one shift for all transitions is crude, and those within an ion's own shell, which colour many such crystals, are missing. Its magnetic order, with its orbitals, has less symmetry than the given structure, and so adds to any difference between polarisations. Domains, or warmth, would average that part out. With Pu, spin–orbit coupling could lower the edge by anything from almost nothing to about 1.2 eV, and no value from this spectrum is corrected for that. If p, d or f levels of Pu form a band edge, spin–orbit coupling mixes them, which can brighten a weak or forbidden transition, though not one that parity forbids, and can shrink the spread between polarisations. r²SCAN+rVV10 misplaces the f levels of Pu, so the transitions from or to them are unreliable.", "The order of its spins splits polarisations that the given structure makes alike, so the spread of the onsets is unsure, and the birefringence may owe something to that order.", "The remaining notes are on the crystal's structure and ground state.", "The crystal lies 14 meV per atom above another structure of this formula, one built by analogy with a form of Cs₂PuCl₆, in space group P-3m1.", "The ground state's moments on plutonium are the spins alone, without the orbital moments that spin–orbit coupling brings. The real moments on plutonium, and their order, may be quite different, or they may vanish.", "In its magnetic order, a distortion strains the crystal by up to 0.5%, which is averaged out in the structure that is given."]}, "run_times": {"this_property": ["HSE06 single point with band energies (18 atoms, 16 k-points, bands at 2 k-points, spin-polarised): 5.4 min on 16 vCPUs (Intel Xeon).", "HSE06 single point with band energies (18 atoms, 16 k-points, bands at 2 k-points, spin-polarised): 6.6 min on 32 vCPUs (Intel Xeon).", "PBEsol+U single point, 2 runs (18 atoms, 4 k-points, spin-polarised): 10 to 63 s each on 4 vCPUs (AMD EPYC).", "PBEsol+U search for the lowest filling of the orbitals (18 atoms, 4 k-points, spin-polarised, light settings): 2.1 min on 4 vCPUs (Intel Xeon).", "r²SCAN+rVV10 single point with independent-particle optics, 2 runs (18 atoms, 64 k-points, spin-polarised): 69 s (1 k-point for the optics, 55 empty bands) and 42 min (135 empty bands, k·p interpolation between the k-points) on 16 vCPUs (Intel Xeon).", "Together these used 17 vCPU-hours."]}}